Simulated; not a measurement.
{"formula": "TlNiMo2O8", "space_group": "P-3m1", "property": "orbital make-up of the electronic states", "method": {"name": "r²SCAN+U (U = 2.4 eV on Ni and 2.7 eV on Mo), with Löwdin's projections of the states", "program": "our DFT code", "known_error": "In our tests on eleven compounds of Cr to Ni, VASP's U, which acts on other orbitals than our DFT code's, gave the d states 1 to 9 points more of the valence edge, in one made the lowest empty state another band's, and moved the d states' centre up by up to 0.4 eV and the anion's p down by up to 0.6 in the five where those were compared, while another choice of orbitals often changes a share by 10 to 60% of itself."}, "notes": ["Our DFT code projects the states on free atoms' orbitals, made orthogonal by Löwdin's method, and our own script averages over energy, so counts and shares are approximate.", "A shell's centre is the mean energy of the middle 80% of its filled states, over all its element's atoms, and its marks are the means around their 10% and 90% points. Its count includes its share of the bonds, so a formally empty shell has one too.", "What a shell has below the lowest energy that is counted, as in the 2s bands of N, O and F, is left out, so its count can be short.", "Energies are from the valence-band top, and states are counted down to −12 eV, or −17 for Tl 6s. A shell may have gaps between its marks, so its centre is a mean and needn't be a level. Weight in a distant band can pull a mark far out, and the centre too.", "The U lowers the filled states of the shell that it acts on and raises the empty ones, so these figures depend on its size.", "The shares of the highest filled and the lowest empty state are means over any states that are degenerate with them. Those within 0.3 eV can differ, since a flatter band nearby can outweigh that state.", "The rest of the states lies in shells that aren't named, such as most elements' outer s, or in no orbital, as between the atoms. Most metals' empty p shells aren't projected on, so their neighbours' counts and shares take in part of that weight.", "These states are calculated without spin–orbit coupling, which would split Tl 6p.", "The remaining notes are on the crystal's structure and ground state.", "In our tests on oxides of divalent Mn or Ni, the gap in r²SCAN with a U was mostly too narrow, by up to 1.8 eV.", "r²SCAN+U can choose the wrong magnetic order, or give one to a crystal that really has none."], "caution": "The crystal's structure or ground state is in some doubt; see the notes after the results.", "structure": {"cell": {"a": 5.747, "c": 6.454}, "sites": [["Tl", "1a", 0, 0, 0], ["Ni", "1b", 0, 0, 0.5], ["Mo", "2d", "1/3", "2/3", 0.2256], ["O", "2d", "1/3", "2/3", 0.9592], ["O", "6i", 0.1617, 0.8383, 0.3074]], "relaxed_in": "r²SCAN+U (U = 2.4 eV on Ni and 2.7 eV on Mo)", "starting_structure": "a calculated one from the Open Quantum Materials Database"}, "values": {"filled_shells": {"Tl 6s": {"electrons_per_atom": 1.4, "centre_eV": -3.49, "lower_mark_eV": -6.6, "upper_mark_eV": -0.2}, "Tl 6p": {"electrons_per_atom": 0.6, "centre_eV": -4.14, "lower_mark_eV": -5.8, "upper_mark_eV": -1.9}, "Ni 3d": {"electrons_per_atom": 8.1, "centre_eV": -3.01, "lower_mark_eV": -5.9, "upper_mark_eV": -1.3}, "Mo 4d": {"electrons_per_atom": 3.4, "centre_eV": -4.66, "lower_mark_eV": -6.0, "upper_mark_eV": -2.9}, "O 2p": {"electrons_per_atom": 4.8, "centre_eV": -3.14, "lower_mark_eV": -5.6, "upper_mark_eV": -1.4}}, "shares_within_0.3_eV_of_the_valence_band_top_percent": {"O 2p": 46, "Tl 6s": 41, "Mo 4d": 6, "Ni 3d": 1, "the rest": 6}, "shares_within_0.3_eV_of_the_conduction_band_bottom_percent": {"Tl 6s": 42, "O 2p": 41, "Mo 4d": 7, "Ni 3d": 2, "the rest": 7}, "shares_of_the_highest_filled_state_percent": {"O 2p": 49, "Tl 6s": 40, "Mo 4d": 4, "Ni 3d": 1, "the rest": 5}, "shares_of_the_lowest_empty_state_percent": {"Tl 6s": 43, "O 2p": 37, "Mo 4d": 9, "Ni 3d": 4, "the rest": 7}}, "ground_state": {"method": "r²SCAN+U", "program": "our DFT code", "energy_above_hull_meV_per_atom": 94, "magnetic_order": "antiferromagnetic"}, "notes_on_the_results": {"notes": ["The remaining notes are on the crystal's structure and ground state.", "In its magnetic order, a distortion strains the crystal by up to 0.3% and shifts atoms by up to 0.05 Å, which is averaged out in the structure that is given.", "The electrons with a U may settle in several states, and this is the lowest that a search found in this cell."]}, "run_times": {"this_property": ["Our DFT code, r²SCAN+U single point with density of states (24 atoms, 75 k-points, 540-point k-mesh for the density of states, spin-polarised): 3.8 min on 16 vCPUs (Intel Xeon)."]}}